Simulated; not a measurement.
{"formula": "BeI2", "space_group": "I4_1/acd", "property": "relaxed structure and ground state", "method": {"name": "LDA", "program": "dft", "in_general": "The crystal is relaxed with density functional theory in a plane-wave PAW code, using LDA, the local density approximation, with spin. DFT starts from a learned potential's guess (PET-MAD or PET-OMat) where that lies near the starting structure, and from the starting structure too where the guess goes far. A few collinear magnetic orders are tried wherever a moment survives, and the relaxation keeps the starting symmetry unless such an order lowers it. All this is at 0 K, for perfectly ordered crystals, without zero-point energy, spin–orbit coupling, a Hubbard U or long-range dispersion forces.", "caveats": ["Spin–orbit coupling, which is left out, may narrow this gap. In our tests on 207 iodides, pooled over methods from PBE and r²SCAN to hybrids and G₀W₀, it took 0.2 eV off the gap in the median, and up to 0.5.", "Its PAW files were made for PBE, and in tests two programs' LDA formation energies typically differed by 0.01 eV per atom, and by 0.02 in oxides."]}, "values": {"volume_Å3_per_atom": 30.62, "density_g_per_cm3": 4.75, "formation_energy_eV_per_atom": -0.545, "band_gap_eV": 3.59, "least_direct_gap_eV": 3.59, "magnetic_order": "none"}, "structure": {"origin_choice": 2, "cell": {"a": 11.795, "c": 21.13}, "sites": [["Be", "32g", 0.0991, 0.1254, 0.3121], ["I", "16d", 0, 0.25, 0.007], ["I", "16e", 0.2134, 0, 0.25], ["I", "32g", 0.0247, 0.015, 0.8755]], "relaxed_in": "LDA", "starting_structure": "a measured one from the Crystallography Open Database", "before_relaxation": {"space_group": "I4_1/acd", "origin_choice": 2, "cell": {"a": 12.19, "c": 21.325}, "sites": [["Be", "32g", 0.094, 0.127, 0.3118], ["I", "16d", 0, 0.25, 0.0073], ["I", "16e", 0.2057, 0, 0.25], ["I", "32g", 0.0277, 0.0202, 0.8757]]}}, "measured": ["Measured at an unlisted temperature: a = 12.190 Å and c = 21.325 Å (Zhurnal Neorganicheskoi Khimii 45, 1619, 2000; COD 1526855). The relaxed volume is 7.2% smaller. In the measured cell, the relaxed fractional coordinates put every atom within 0.10 Å of its measured place."], "notes_on_the_results": {"notes": ["Relaxed BeI₂: space group I4_1/acd, 48 atoms in the primitive cell, 30.62 Å³ per atom, 4.75 g/cm³", "Neighbours: Be has 4 I (1 at 2.37, 1 at 2.38 and 2 at 2.39 Å) [BeI₄ tetrahedron, angles 103 to 113°]. I1 has 2 Be at 2.38 Å (104° apart). I2 has 2 Be at 2.39 Å (111° apart). I3 has 2 Be at 2.37 and 2.39 Å (104° apart). The shortest Be–Be distance is 3.76 Å.", "Formation energy: −0.545 eV per atom, from hcp Be (space group P6_3/mmc) and solid I₂ (space group Cmce).", "Magnetism: no moments survive from a start with parallel spins.", "Band gap (LDA): 3.59 eV, direct, at Γ. Spin–orbit coupling, which is left out, may narrow this gap. In our tests on 207 iodides, pooled over methods from PBE and r²SCAN to hybrids and G₀W₀, it took 0.2 eV off the gap in the median, and up to 0.5."]}, "run_times": {"this_calculation": ["The learned potential PET-MAD, first guess at the structure, which DFT may not use (48 atoms): 15 s on 4 vCPUs (AMD EPYC).", "LDA single point (48 atoms, 2×2×2 k-mesh, spin-polarised): 2.1 min on 4 vCPUs (Intel Xeon).", "LDA single point (48 atoms, 32 k-points): 13 s on 16 vCPUs (AMD EPYC).", "LDA relaxation (48 atoms, 2×2×2 k-mesh, 5 steps): 15 s on 16 vCPUs (AMD EPYC).", "LDA single point with band energies (48 atoms, 2×2×2 k-mesh, bands at 20 k-points): 29 s on 16 vCPUs (AMD EPYC).", "LDA single point with band energies (48 atoms, 2×2×2 k-mesh, bands at 3 k-points): 63 s on 4 vCPUs (Intel Xeon).", "Together these used 29 vCPU-minutes."]}}